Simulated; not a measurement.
{"formula": "C10H6Br2", "space_group": "Pnma", "property": "relaxed structure and formation energy", "method": {"name": "r²SCAN+rVV10", "program": "dft", "known_error": "On molecular and organic crystals with hydrogen in our tests, none with a Hubbard U, it put 14 formation energies 0.1 eV per atom below their measured enthalpies, and made volumes 5% too small, on average. Its competing phases and elements may have used any of our builds. Put on one zero, their energies agreed within 0.13 meV per atom in nine of ten, but about one magnetic run in fifty ended in another state."}, "notes": ["A learned potential took the relaxation's first steps, and DFT finished it. No distortion of lower symmetry was looked for, except any that an order of spins or orbitals brings, so the crystal may be unstable against one.", "The hull is built from a list of measured and predicted phases of these elements, in the same method. Most of those were relaxed by a learned potential and then loosely by DFT, which in a few left the potential's cell as it was.", "The formation energy leaves out zero-point energy, which matters with so much hydrogen.", "The cohesive energy is relative to free atoms, and not to free molecules.", "An organic compound can lie far above the hull and still keep, since its bonds change only over high barriers.", "The groups are judged by their atoms' distances, and leave out bonds to metals.", "A label such as C1 counts that element's sites, in the structure's order.", "The formation energy is relative to graphite, H₂ molecules and solid Br₂.", "Our list of phases has no other structure of this formula, so none was compared."], "caution": "Some of these results are doubtful; see the notes after them.", "structure": {"cell": {"a": 8.208, "b": 15.071, "c": 7.132}, "sites": [["C", "4c", 0.0297, 0.25, 0.183], ["C", "4c", 0.2857, 0.25, 0.8513], ["C", "8d", 0.0722, 0.1753, 0.2882], ["C", "8d", 0.1411, 0.2005, 0.4603], ["C", "8d", 0.1947, 0.1443, 0.6008], ["C", "8d", 0.2411, 0.6661, 0.2752], ["H", "4c", 0.3344, 0.25, 0.9927], ["H", "4c", 0.475, 0.25, 0.4546], ["H", "8d", 0.1838, 0.0738, 0.5702], ["H", "8d", 0.2085, 0.6105, 0.3645], ["Br", "8d", 0.037, 0.0582, 0.2081]], "relaxed_in": "r²SCAN+rVV10", "before_relaxation": {"source": "a measured one from the Crystallography Open Database", "space_group": "Pnma", "cell": {"a": 8.357, "b": 15.114, "c": 7.184}, "sites": [["C", "4c", 0.0286, 0.25, 0.1847], ["C", "4c", 0.2844, 0.25, 0.8467], ["C", "8d", 0.0714, 0.1756, 0.2892], ["C", "8d", 0.1392, 0.2004, 0.459], ["C", "8d", 0.193, 0.1444, 0.5985], ["C", "8d", 0.2426, 0.6663, 0.2712], ["H", "4c", 0.3281, 0.25, 0.9688], ["H", "4c", 0.4796, 0.25, 0.4347], ["H", "8d", 0.1847, 0.0829, 0.5728], ["H", "8d", 0.213, 0.6177, 0.3478], ["Br", "8d", 0.0374, 0.0587, 0.2094]]}}, "values": {"formation_energy_eV_per_atom": 0.115, "energy_above_hull_meV_per_atom": 245, "cohesive_energy_eV_per_atom": 5.11, "band_gap_eV": 1.47, "gap_is_direct": true, "least_direct_gap_eV": 1.47, "density_g_per_cm3": 2.15, "volume_Å3_per_atom": 12.25, "magnetic_order": "none", "covalent_groups_of_non_metals_per_formula_unit": {"C10H6Br2": 1}, "dimensions_of_bonding": 0, "is_polar": false, "nearest_neighbours_Å": {"C–H": 1.08, "C–C": 1.38, "C–Br": 1.88}, "neighbours": {"C1, C2, C5 and C6": "1 H at 1.08 to 1.09 Å and 2 C at 1.38 to 1.40 Å (C–C–C 107 to 130°)", "C3": "2 C at 1.40 Å (111° apart) and 1 Br at 1.88 Å", "C4": "3 C (1 at 1.38, 1 at 1.40 and 1 at 1.49 Å)", "H1, H2, H3 and H4": "1 C at 1.08 to 1.09 Å", "Br": "1 C at 1.88 Å"}, "lowest_mixture_of_other_formulas": [{"formula": "C", "share_of_atoms": 0.5}, {"formula": "CH4", "space_group": "I-43m", "share_of_atoms": 0.278, "formation_energy_eV_per_atom": -0.258, "structure_is_from": "the Materials Project"}, {"formula": "HBr", "space_group": "Cmc2_1", "share_of_atoms": 0.222, "formation_energy_eV_per_atom": -0.264, "structure_is_from": "the Materials Project"}], "energy_above_that_mixture_meV_per_atom": 245}, "measured": ["Measured at 100 K: a = 8.357 Å, b = 15.114 Å and c = 7.184 Å (Chen et al., Acta Crystallographica E, 2005; COD 2205587). The relaxed volume is 2.8% smaller. In the measured cell, the relaxed fractional coordinates put every atom but H within 0.04 Å of its measured place, and every H within 0.18 Å. A measured place of H is often rough, above all where it was found with X-rays, which hardly see H and put it too near the atom that it is bonded to."], "notes_on_the_results": {"notes": ["The strongest bonds, judged by their lengths, form separate C₁₀H₆Br₂ groups, and the shortest contact between those is C–H at 2.65 Å. Between atoms other than H it is C–C at 3.16 Å.", "No moments survive from a start with parallel spins.", "The band gap is direct, at Γ.", "In our tests on crystals of molecules, so narrow a gap in r²SCAN+rVV10 was typically 25 to 40% narrower than HSE06's, which may itself be too narrow."]}, "run_times": {"relaxation_and_ground_state": ["The learned potential PET-MAD, first guess at the structure, which DFT may not use (72 atoms): 28 s on 4 vCPUs (Intel Xeon).", "r²SCAN+rVV10 single point (72 atoms, 12 k-points, spin-polarised): 13 s on 16 vCPUs (AMD EPYC).", "r²SCAN+rVV10 relaxation, 3 runs (72 atoms): from 8 s (12 k-points, 2 steps) to 28 s (12 k-points, 10 steps) on 16 vCPUs (AMD EPYC), summing to 55 s.", "r²SCAN+rVV10 single point with band energies, 2 runs (72 atoms, 12 k-points): 9 s (bands at 4 k-points) and 16 s (bands at 22 k-points) on 16 vCPUs (AMD EPYC).", "Together these used 27 vCPU-minutes."]}}